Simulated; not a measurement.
{"formula": "Ca6PtAg5", "space_group": "Cmmm", "property": "relaxed structure and formation energy", "method": {"name": "r²SCAN", "program": "dft", "known_error": "On alloys and other crystals with few anions or none in our tests, it missed measured formation enthalpies by 0.05 eV per atom and volumes by 1.5% on average. Its competing phases and elements may have used any of our builds. Put on one zero, their energies agreed within 0.13 meV per atom in nine of ten, but about one magnetic run in fifty ended in another state."}, "notes": ["A learned potential took the relaxation's first steps, and DFT finished it. No distortion of lower symmetry was looked for, except any that an order of spins or orbitals brings, so the crystal may be unstable against one.", "The values with spin–orbit coupling rest on a further run, with no atom moved. All the others leave it out.", "The hull is built from a list of measured and predicted phases of these elements, in the same method. Most of those were relaxed by a learned potential and then loosely by DFT, which in a few left the potential's cell as it was.", "In our tests the cohesive energies of 22 transition metals missed by 0.4 eV per atom on average, and a compound carries its elements' errors in proportion.", "The states at the Fermi level are averaged over about 0.1 eV.", "A label such as Ca1 counts that element's sites, in the structure's order.", "The formation energy is relative to fcc Ca, fcc Pt and fcc Ag.", "Our list of phases has no other structure of this formula, so none was compared."], "structure": {"cell": {"a": 5.145, "b": 15.463, "c": 7.292}, "sites": [["Ca", "4k", 0, 0, 0.2368], ["Ca", "8n", 0, 0.34, 0.2442], ["Pt", "2b", 0.5, 0, 0], ["Ag", "2c", 0.5, 0, 0.5], ["Ag", "4i", 0, 0.1746, 0], ["Ag", "4j", 0, 0.169, 0.5]], "relaxed_in": "r²SCAN", "before_relaxation": {"source": "a calculated one from the Alexandria database", "space_group": "Cmmm", "cell": {"a": 5.169, "b": 15.439, "c": 7.446}, "sites": [["Ca", "4k", 0, 0, 0.2357], ["Ca", "8n", 0, 0.3399, 0.2434], ["Pt", "2b", 0.5, 0, 0], ["Ag", "2c", 0.5, 0, 0.5], ["Ag", "4i", 0, 0.1743, 0], ["Ag", "4j", 0, 0.1686, 0.5]]}}, "values": {"formation_energy_eV_per_atom": -0.398, "energy_above_hull_meV_per_atom": 32, "cohesive_energy_eV_per_atom": 3.11, "band_gap_eV": 0.0, "states_at_fermi_level_per_eV_per_atom": 0.71, "unenhanced_sommerfeld_coefficient_mJ_per_K2_per_mol_of_atoms": 1.68, "density_g_per_cm3": 5.58, "volume_Å3_per_atom": 24.17, "magnetic_order": "none", "formation_energy_with_spin_orbit_eV_per_atom": -0.39, "band_gap_with_spin_orbit_eV": 0.0, "states_at_fermi_level_with_spin_orbit_per_eV_per_atom": 0.71, "dimensions_of_bonding": 3, "is_polar": false, "nearest_neighbours_Å": {"Ca–Pt": 3.05, "Ca–Ag": 3.1}, "neighbours": {"Ca1": "2 Pt at 3.10 Å, 6 Ag (2 at 3.20, 2 at 3.21 and 2 at 3.24 Å) and 5 Ca (1 at 3.45 and 4 at 3.57 Å)", "Ca2": "1 Pt at 3.05 Å, 7 Ag at 3.10 to 3.24 Å and 3 Ca (1 at 3.56 and 2 at 3.57 Å)", "Pt": "8 Ca (4 at 3.05 and 4 at 3.10 Å) and 6 Ag (2 at 3.65 and 4 at 3.73 Å)", "Ag1": "8 Ca (4 at 3.10 and 4 at 3.21 Å), 2 Pt at 3.65 Å and 4 Ag at 3.67 Å", "Ag2": "8 Ca (2 at 3.12, 4 at 3.14 and 2 at 3.20 Å) and 4 Ag (2 at 3.47 and 2 at 3.65 Å)", "Ag3": "8 Ca (4 at 3.18 and 4 at 3.24 Å) and 6 Ag (2 at 3.59, 2 at 3.65 and 2 at 3.67 Å)"}, "lowest_mixture_of_other_formulas": [{"formula": "CaAg", "space_group": "Pnma", "share_of_atoms": 0.667, "formation_energy_eV_per_atom": -0.308, "structure_is_by_analogy": true}, {"formula": "Ca2PtAg", "space_group": "P2_1/m", "share_of_atoms": 0.333, "formation_energy_eV_per_atom": -0.675, "structure_is_from": "Alexandria"}], "energy_above_that_mixture_meV_per_atom": 32}, "notes_on_the_results": {"notes": ["The CaAg in the mixture lies 2 meV per atom below a measured form, which is in space group Cmcm (COD 1509163).", "No lower state came from starting with parallel or opposed spins."]}, "run_times": {"relaxation_and_ground_state": ["The learned potential PET-MAD, first guess at the structure, which DFT may not use (12 atoms): 14 s on 4 vCPUs (AMD EPYC).", "r²SCAN single point, 3 runs (12 atoms): from 17 s (144 k-points, light settings) to 27 s (48 k-points, spin-polarised) on 4 vCPUs (AMD EPYC), summing to 62 s.", "r²SCAN single point, 9 runs: from 8 s (12 atoms, 144 k-points, spin-polarised, light settings) to 21 s (24 atoms, 80 k-points, spin-polarised, light settings) on 16 vCPUs (AMD EPYC), summing to 2.1 min.", "r²SCAN relaxation, 2 runs (12 atoms, 4 steps): 12 s (144 k-points) and 19 s (320 k-points) on 16 vCPUs (AMD EPYC).", "r²SCAN single point with band energies (12 atoms, 160 k-points, bands at 152 k-points): 22 s on 16 vCPUs (AMD EPYC).", "r²SCAN single point with density of states (12 atoms, 72 k-points, 576-point k-mesh for the density of states): 18 s on 16 vCPUs (AMD EPYC).", "r²SCAN+SOC single point with density of states (12 atoms, 72 k-points, 576-point k-mesh for the density of states): 54 s on 16 vCPUs (AMD EPYC).", "Together these used 73 vCPU-minutes."]}}